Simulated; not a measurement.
{"formula": "HfTi4Bi4", "space_group": "I4/m", "property": "plasma frequency and Fermi velocity", "method": {"name": "r²SCAN", "program": "The DFT code and BoltzTraP2 26.3.1", "known_error": "In our tests on 28 metals, its plasma frequencies missed the measured ones by 13% in the median and were mostly too high, most of all in the magnets Fe and FeSn, at 1.7 and 2.6 times the measured."}, "notes": ["BoltzTraP2 interpolated the bands from 353 irreducible k-points. The sums over the Fermi surface are at 300 K, without spin–orbit coupling. The plasma frequency is Drude's, unscreened. All electrons are taken to have one mean free path λ, which isn't calculated. Correlations that make electrons heavier are left out.", "These are the figures of the magnetic order that is given, and can change much with that order.", "The remaining notes are on the crystal's structure and ground state.", "r²SCAN can give a metal moments that are too large, or that the real one lacks, and can choose the wrong order."], "values": {"plasma_frequency_eV": 2.32, "rms_fermi_velocity_1e5_m_per_s": 3.13, "resistivity_times_mean_free_path_1e-16_ohm_m2": 32.5, "lowest_plasma_frequency_eV": 1.34, "highest_plasma_frequency_eV": 3.55, "resistivity_times_mean_free_path_along_best_axis_1e-16_ohm_m2": 15.7, "resistivity_times_mean_free_path_along_worst_axis_1e-16_ohm_m2": 69.9, "spin_polarisation_of_current_percent": -29}, "structure": {"cell": {"a": 10.719, "c": 3.816}, "sites": [["Hf", "2a", 0, 0, 0], ["Ti", "8h", 0.3118, 0.381, 0], ["Bi", "8h", 0.0614, 0.283, 0]], "relaxed_in": "r²SCAN", "starting_structure": "a calculated one, made by putting other elements into a structure from the Materials Project or the Crystallography Open Database and relaxing it with the learned potential PET-OMat"}, "ground_state": {"method": "r²SCAN", "program": "dft", "energy_above_hull_meV_per_atom": 4, "magnetic_order": "ferromagnetic"}, "notes_on_the_results": {"notes": ["The plasma frequency is 1.34 eV in the ab plane and 3.55 along c, with a root mean square of 2.32.", "The resistivity times λ is 69.9 × 10⁻¹⁶ Ω m² in the ab plane and 15.7 along c, with a harmonic mean of 32.5.", "The mean plasma frequency is 1.38 eV for the majority spin and 1.87 eV for the minority spin, which add in squares. In these sums the two spins have 0.35 and 0.16 states per eV and atom, with root-mean-square velocities of 2.24 and 4.50 × 10⁵ m/s. With one relaxation time, the current's spin polarisation is 29%, in favour of the minority spin."]}, "run_times": {"this_property": ["r²SCAN single point with band energies, 5 runs (9 atoms, 648 k-points, spin-polarised): from 20 s (bands at 53 k-points) to 38 s (bands at 320 k-points) on 16 vCPUs (AMD EPYC), summing to 2.7 min.", "BoltzTraP2, band interpolation and Boltzmann transport, 3 runs (9 atoms, 13 bands): from 6 s (53 irreducible k-points) to 6 s (353 irreducible k-points) on 4 vCPUs (AMD EPYC), summing to 18 s.", "Together these used 44 vCPU-minutes."]}}